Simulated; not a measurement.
{"formula": "GaTaCl6", "space_group": "R-3", "property": "orbital make-up of the electronic states", "method": {"name": "r²SCAN+rVV10, with Löwdin's projections of the states", "program": "our DFT code", "known_error": "In our tests on 61 crystals, our DFT code and VASP agreed within 0.05 eV on a centre and 1 point on a share nine times in ten, but another choice of orbitals often changes a share by 10 to 60% of itself, and typically moves a centre by 0.1 eV, or by 0.3 for an early metal's d and 0.7 for a metal's p."}, "notes": ["Our DFT code projects the states on free atoms' orbitals, made orthogonal by Löwdin's method, and our own script averages over energy, so counts and shares are approximate.", "A shell's centre is the mean energy of the middle 80% of its filled states, over all its element's atoms, and its marks are the means around their 10% and 90% points. Its count includes its share of the bonds, so a formally empty shell has one too.", "Energies are from the valence-band top, and states are counted down to −17 eV. A shell may have gaps between its marks, so its centre is a mean and needn't be a level. Weight in a distant band can pull a mark far out, and the centre too.", "The shares of the highest filled and the lowest empty state are means over any states that are degenerate with them. Those within 0.3 eV can differ, since a flatter band nearby can outweigh that state.", "The rest of the states lies in shells that aren't named, such as most elements' outer s, or in no orbital, as between the atoms. Most metals' empty p shells aren't projected on, so their neighbours' counts and shares take in part of that weight.", "These states are calculated without spin–orbit coupling, which would split Ta 5d.", "The remaining notes are on the crystal's structure and ground state.", "The gap of a halide in r²SCAN+rVV10 is typically 25 to 35% too narrow, by our tests."], "values": {"filled_shells": {"Ga 4s": {"electrons_per_atom": 1.9, "centre_eV": -2.49, "lower_mark_eV": -5.3, "upper_mark_eV": -0.1}, "Ga 4p": {"electrons_per_atom": 0.8, "centre_eV": null, "lower_mark_eV": null, "upper_mark_eV": -1.7}, "Ta 5d": {"electrons_per_atom": 3.3, "centre_eV": null, "lower_mark_eV": null, "upper_mark_eV": -2.7}, "Cl 3p": {"electrons_per_atom": 5.3, "centre_eV": -2.65, "lower_mark_eV": -4.5, "upper_mark_eV": -1.3}}, "shares_within_0.3_eV_of_the_valence_band_top_percent": {"Cl 3p": 54, "Ga 4s": 40, "Ta 5d": 3, "the rest": 2}, "shares_within_0.3_eV_of_the_conduction_band_bottom_percent": {"Ta 5d": 68, "Cl 3p": 20, "Ga 4p": 8, "the rest": 4}, "shares_of_the_highest_filled_state_percent": {"Cl 3p": 57, "Ga 4s": 39, "Ta 5d": 1, "the rest": 3}, "shares_of_the_lowest_empty_state_percent": {"Ta 5d": 69, "Cl 3p": 15, "Ga 4p": 13, "the rest": 4}}, "structure": {"cell": {"a": 6.408, "c": 17.849}, "sites": [["Ga", "3a", 0, 0, 0], ["Ta", "3b", 0, 0, 0.5], ["Cl", "18f", 0.0436, 0.3209, 0.4242]], "relaxed_in": "r²SCAN+rVV10", "starting_structure": "a calculated one from the Alexandria database"}, "ground_state": {"method": "r²SCAN+rVV10", "program": "our DFT code", "energy_above_hull_meV_per_atom": 66, "magnetic_order": "none"}, "notes_on_the_results": {"notes": ["Part of Ga 4p lies far down, among the s bands, which pull its lower mark down to −15.0 eV, and can pull its centre too, which comes out at −5.82 eV, so neither is given as a value.", "Part of Ta 5d lies far down, among the s bands, which pull its lower mark down to −12.9 eV, and can pull its centre too, which comes out at −4.65 eV, so neither is given as a value."]}, "run_times": {"this_property": ["Our DFT code, r²SCAN+rVV10 single point with density of states (8 atoms, 5×5×5 k-mesh, 11×11×11 k-mesh for the density of states): 17 s on 16 vCPUs (Intel Xeon)."]}}